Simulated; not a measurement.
{"formula": "BaPtSi", "space_group": "P2_13", "property": "phonon-limited electrical resistivity", "method": {"name": "Harmonic phonons and their coupling to the electrons by linear response in r²SCAN, without spin–orbit coupling, and then the Boltzmann equation, whose result our own script scales to the converged plasma energy", "program": "dft", "known_error": "In our tests it gave 0.35 to 1.6 times the measured resistivities of 37 compounds, and typically 0.85 times."}, "notes": ["The mesh of phonons stands for a supercell 12 Å wide. The electrons' smearing of 0.4 eV, with which the phonons were calculated, can hide a weak charge-density wave. For the sums over the Fermi surface, the phonons and their coupling were interpolated onto a much denser mesh.", "The wire is a square one along an edge of the cubic cell, whose walls scatter every electron diffusely. Wires in other directions may differ: in our two tests on cubic metals, they gave up to 7% more in NiAl, and about twice as much in ReO₃.", "Spin–orbit coupling is left out, which may matter with Pt.", "In our tests on 20 superconductors, λ in r²SCAN was typically 1.5 times the value inferred from experiment."], "structure": {"cell": {"a": 6.677}, "sites": [["Ba", "4a", 0.3634, 0.3634, 0.3634], ["Pt", "4a", 0.0944, 0.0944, 0.0944], ["Si", "4a", 0.6528, 0.6528, 0.6528]], "relaxed_in": "r²SCAN", "starting_structure": "a calculated one from the Materials Project"}, "values": {"resistivity_300K_microohm_cm": 30, "resistivity_rise_300K_percent_per_K": 0.37, "resistivity_77K_microohm_cm": 4.7, "resistivity_of_8nm_wire_along_best_of_three_axes_300K_microohm_cm": 74, "current_weighted_mean_free_path_300K_nm": 14, "drude_lifetime_300K_fs": 26, "electronic_thermal_conductivity_by_wiedemann_franz_300K_W_per_m_K": 24, "plasma_energy_eV": 2.5, "root_mean_square_fermi_speed_1e6_m_per_s": 0.53, "states_of_both_spins_at_fermi_level_per_eV_per_atom": 0.21, "electron_phonon_coupling_lambda": 0.17, "transport_electron_phonon_coupling": 0.16, "phonon_energy_below_which_half_of_the_transport_coupling_lies_meV": 13, "phonon_energy_below_which_half_of_the_resistivity_at_77K_lies_meV": 10}, "ground_state": {"method": "r²SCAN", "program": "dft", "energy_above_hull_meV_per_atom": 0, "magnetic_order": "none"}, "notes_on_the_results": {"notes": ["In μΩ cm, the resistivity is 1207 times the transport coupling, λ_tr, over the square of the plasma energy in eV, times 0.94 for how fully 300 K excites the phonons, and times 1.00 for the rest: the current favours the states that scatter least, and the bands change within kT of the Fermi level. The rise with temperature and the value at 77 K are by Ziman's formula, which at 77 K lay 10 to 80% above the full Boltzmann equation in our tests.", "The mean free path isn't scaled to the converged plasma energy, and its convergence with the mesh for the Fermi surface wasn't checked. With an eighth of the points on the mesh for the Fermi surface, the resistivity comes out 1% higher, and the wire's differs by 2%. The full mesh's density of states is within 3% of the converged one. The phonons' own mesh wasn't refined. At q = (0.5, 0, 0) and q = (0.5, 0.5, 0.5) in the reciprocal axes of the cell that is given, where a distortion would double the primitive cell, the phonons are merely interpolated, so an instability there could be missed."]}, "run_times": {"this_property": ["r²SCAN single point, 2 runs (12 atoms): 9 s (32 k-points) and 25 s (432 k-points) on 4 vCPUs (AMD EPYC).", "r²SCAN relaxation (12 atoms, 128 k-points, 2 steps): 10 s on 16 vCPUs (AMD EPYC).", "r²SCAN DFPT electron–phonon coupling with its ground state, Boltzmann resistivity and Eliashberg equations (12 atoms, 108 k-points, 4-point q-mesh, 2,048-point fine k- and q-mesh): 12 min on 60 vCPUs (AMD EPYC).", "Together these used 12 vCPU-hours."]}}